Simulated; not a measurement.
{"formula": "KCu(HSeO3)2Br", "space_group": "P2/c", "property": "relaxed structure and formation energy", "method": {"name": "r²SCAN+U (U = 3 eV on Cu)", "program": "dft", "known_error": "On oxides, oxysalts and halides of mono- and divalent Cu in our tests, each left out of the fit of its elements' energies, it missed measured formation enthalpies by 0.02 eV per atom on average. Its competing phases and elements may have used any of our builds. Put on one zero, their energies agreed within 0.13 meV per atom in nine of ten, but about one magnetic run in fifty ended in another state."}, "notes": ["A learned potential took the relaxation's first steps, and DFT finished it. No distortion of lower symmetry was looked for, except any that an order of spins or orbitals brings, so the crystal may be unstable against one.", "The hull is built from a list of measured and predicted phases of these elements, in the same method. Most of those were relaxed by a learned potential and then loosely by DFT, which in a few left the potential's cell as it was.", "The energies of the metals with a U, and of O₂, F₂ and Cl₂, each have a shift that is fitted to measured formation enthalpies.", "A label such as O1 counts that element's sites, in the structure's order.", "Our list of phases has no other structure of this formula, so none was compared.", "In our tests on ten oxides and oxychlorides of divalent Cu, the gap in r²SCAN with a U missed measured ones by 0.4 eV on average, and was from 1.0 too narrow to 0.4 too wide.", "r²SCAN+U can choose the wrong magnetic order, or give one to a crystal that really has none."], "caution": "Some of these results are doubtful; see the notes after them.", "values": {"formation_energy_eV_per_atom": -1.115, "energy_above_hull_meV_per_atom": 0, "band_gap_eV": 1.92, "gap_is_direct": true, "least_direct_gap_eV": 1.92, "density_g_per_cm3": 3.72, "volume_Å3_per_atom": 15.07, "magnetic_order": "antiferromagnetic", "kind_of_order_is_decided_in_this_method": true, "net_moment_μB_per_formula_unit": 0.0, "dimensions_of_bonding": 3, "is_polar": false, "nearest_neighbours_Å": {"H–O": 1.0, "Se–O": 1.7, "Cu–O": 1.97, "Cu–Br": 2.76, "K–O": 2.84}, "neighbours": {"K": "6 O (2 at 2.84, 2 at 2.85 and 2 at 2.86 Å) and 2 Br at 3.40 Å [2 more O at 3.58 Å]", "Cu": "4 O (2 at 1.97 and 2 at 2.00 Å) and 2 Br at 2.76 and 3.27 Å [CuO₄Br₂ octahedron, uneven bonds, angles 81 to 99°]", "H": "1 O at 1.00 Å, facing 1 O at 1.66 Å (O–H···O 178°)", "Se": "3 O (1 at 1.70, 1 at 1.71 and 1 at 1.76 Å) [SeO₃ trigonal pyramid]", "Br": "2 Cu at 2.76 and 3.27 Å and 2 K at 3.40 Å", "O1": "1 H at 1.00 Å, 1 Se at 1.76 Å and 1 K at 2.84 Å", "O2": "1 H at 1.66 Å (bonded to another atom), 1 Se at 1.71 Å, 1 Cu at 2.00 Å (Se–O–Cu 113°) and 1 K at 2.85 Å", "O3": "1 Se at 1.70 Å, 1 Cu at 1.97 Å (Se–O–Cu 119°) and 1 K at 2.86 Å"}, "shortest_distances_of_other_pairs_Å": {"Cu–Se": 3.09, "K–Cu": 3.73, "K–Se": 3.79}, "lowest_mixture_of_other_formulas": [{"formula": "Cu(HSeO3)2", "space_group": "P2_1/c", "share_of_atoms": 0.846, "formation_energy_eV_per_atom": -0.941, "structure_is_from": "the Materials Project"}, {"formula": "KBr", "space_group": "Fm-3m", "share_of_atoms": 0.154, "formation_energy_eV_per_atom": -1.988, "structure_is_from": "the Materials Project"}], "energy_above_that_mixture_meV_per_atom": -13}, "structure": {"cell": {"a": 6.3, "b": 6.025, "c": 10.516, "beta": 101.09}, "sites": [["K", "2e", 0, 0.1653, 0.25], ["Cu", "2f", 0.5, 0.4976, 0.25], ["H", "4g", 0.0706, 0.3372, 0.594], ["Se", "4g", 0.2969, 0.3093, 0.9802], ["Br", "2f", 0.5, 0.955, 0.25], ["O", "4g", 0.0353, 0.2113, 0.9157], ["O", "4g", 0.2386, 0.4479, 0.1116], ["O", "4g", 0.3151, 0.4715, 0.3805]], "relaxed_in": "r²SCAN+U (U = 3 eV on Cu)", "before_relaxation": {"source": "a calculated one from the Open Quantum Materials Database", "space_group": "P2/c", "cell": {"a": 6.198, "b": 5.829, "c": 10.52, "beta": 100.59}, "sites": [["K", "2e", 0, 0.1642, 0.25], ["Cu", "2f", 0.5, 0.4749, 0.25], ["H", "4g", 0.0791, 0.3364, 0.596], ["Se", "4g", 0.2986, 0.3034, 0.9787], ["Br", "2f", 0.5, 0.9563, 0.25], ["O", "4g", 0.0305, 0.2029, 0.9131], ["O", "4g", 0.2369, 0.4473, 0.1135], ["O", "4g", 0.3162, 0.4561, 0.384]]}}, "notes_on_the_results": {"notes": ["Through its 2 Br and 4 O, Cu shares corners with 2 Cu (Cu–Br–Cu 180°) and 4 Se. Through its 3 O, Se shares corners with 2 Cu. That count leaves out K.", "The formation energy is relative to bcc K, Cu's fitted energy, H₂ molecules, trigonal Se, solid Br₂ and O₂'s fitted energy.", "Occupations of the d shells' natural orbitals, out of 1 for each spin, with U = 3 eV on Cu: Cu, majority 1.00 × 3, 0.99 × 2 and minority 1.00 × 3, 0.99, 0.31.", "The electrons with a U may settle in several states, and this is the lowest that a search found in this cell.", "The band gap is direct, at the zone-boundary point k = (0.5, 0.5, −0.5). The valence bands are as high at the zone-boundary point k = (0.5, 0.5, 0), to within 0.01 eV. Here k is in the reciprocal axes of the conventional cell."]}, "run_times": {"relaxation_and_ground_state": ["The learned potential PET-MAD, first guess at the structure, which DFT may not use (26 atoms): 20 s on 4 vCPUs (AMD EPYC).", "r²SCAN+U single point, 10 runs (26 atoms): from 13 s (16 k-points, spin-polarised, light settings) to 59 s (18 k-points, spin-polarised, light settings) on 4 vCPUs, summing to 5.7 min.", "r²SCAN+U single point, 12 runs (spin-polarised): from 11 s (52 atoms, 12 k-points, light settings) to 32 s (26 atoms, 90 k-points) on 16 vCPUs, summing to 3.7 min.", "r²SCAN+U search for the lowest filling of the orbitals, 2 runs (26 atoms, 8 k-points, spin-polarised, light settings): 15 to 46 s each on 4 vCPUs.", "r²SCAN+U relaxation (26 atoms, 24 k-points, spin-polarised, 8 steps): 23 s on 16 vCPUs (Intel Xeon).", "r²SCAN+U single point with band energies, 2 runs (26 atoms, 90 k-points, spin-polarised): 72 s (bands at 45 k-points) and 88 s (bands at 73 k-points) on 16 vCPUs (Intel Xeon).", "Together these used 2.3 vCPU-hours."]}}